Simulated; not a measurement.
{"material": "amorphous Sc₀.₅Ta₀.₅O₁.₇₁N₀.₁₉ on 4H-SiC", "family": "amorphous insulators on GaN and silicon carbide", "design": {"channel": "4H-SiC", "host": "Sc", "guest": "Ta", "share": 0.5, "nitrogen": 0.1}, "what": "one periodic stack of amorphous Sc₀.₅Ta₀.₅O₁.₇₁N₀.₁₉ and 4H-SiC(0001), with two interfaces", "formula": "Sc17Ta17C120H24N8O68Si120", "method": "Quenched from the melt with the learned potential PET-MAD, and partly relaxed in r²SCAN with the channel's inner planes held. The barriers use this stack's line-up, HSE06 edges for the channel, and dielectric-dependent PBE0 edges for the vibrating glass. The channel is two mirrored halves, whose backs are capped with hydrogen and face each other across a gap.", "check_against_measurements": {"summary": "Barriers for holes were compared with 18 photoemission values from three groups, mostly of simple oxides on GaN. A change of insulator within one group's values was 0.63 eV off, against 1.03 eV for predicting no change, but among the metal oxides alone it was hardly better than predicting no change. Barriers for electrons failed the same check (1.6 eV off, no better than no change), and oxynitrides, the interface's own dipole and the other properties are unchecked.", "properties": {"barrier for holes": {"bar": "missed, with an error in a change of 0.63 eV, where 0.5 was allowed and predicting no change gives 1.03", "least_change_taken_as_resolved": "0.65 eV"}}, "failed": {"barrier for electrons": "an error in a change of 1.63 eV, against a bar of 0.50 and 1.60 for predicting no change"}}, "known_limit": "Against 12 measured cases on GaN and SiC, ten of this method's conduction edges were within about 0.8 eV, as often high as low. MgO's was about 3 eV too low, and that of an oxide of Al and Ti 1.5 eV too high. So a change in the barrier for electrons between insulators was no better than predicting none.", "caveats": ["By our own rule, a cell is partly crystallised if its cations' strongest Bragg peak is over half a perfect crystal's. Glassy ones have 0.15 to 0.4 of it, and some lie between.", "The hybrid's gaps of these glasses can miss those of real films by about 2 eV either way. Silica's is 9.9 eV against a measured 8.9 (Afanas'ev and Stesmans, 2000), and MgO's barriers on GaN are 2.3 eV for holes and 0.1 for electrons, against a measured 1.2 and 2.8 (Supardan and colleagues, 2019)."], "quench_ps": 13.8, "partly_crystallised": false, "strongest_bragg_peak_of_the_cations": 0.293, "barriers_ev": {"electrons": -0.03, "holes": 1.919}, "r2scan_gap_at_one_k_point_ev": 1.709, "largest_force_left_ev_angstrom": 0.126, "structure_from_learned_potential": {"lattice_angstrom": [[9.228, 5.328, 0.0], [-9.228, 5.328, 0.0], [0.0, 0.0, 45.436]], "sites_fractional": [["Si", 0.0037, 0.5025, 0.6033], ["Si", 0.1673, 0.8352, 0.6035], ["Si", 0.0014, 0.0034, 0.6034], ["Si", 0.1691, 0.3383, 0.6023], ["Si", 0.3364, 0.6701, 0.6034], ["Si", 0.331, 0.1662, 0.6025], ["Si", 0.5044, 0.5019, 0.6023], ["Si", 0.67, 0.8357, 0.6034], ["Si", 0.5, 0.0016, 0.6025], ["Si", 0.6644, 0.3314, 0.6028], ["Si", 0.834, 0.6669, 0.603], ["Si", 0.8322, 0.1676, 0.6038], ["C", 0.1688, 0.6694, 0.5894], ["C", 0.3325, 0.0002, 0.589], ["C", 0.1664, 0.1695, 0.5892], ["C", 0.3376, 0.504, 0.5894], ["C", 0.5021, 0.8352, 0.5896], ["C", 0.4991, 0.3327, 0.5891], ["C", 0.6694, 0.6685, 0.5889], ["C", 0.8355, 0.003, 0.5895], ["C", 0.6663, 0.1675, 0.589], ["C", 0.834, 0.4996, 0.5901], ["C", 0.0003, 0.8347, 0.5898], ["C", 0.0, 0.3349, 0.5896], ["Si", 0.167, 0.6673, 0.5479], ["Si", 0.333, 0.9997, 0.5477], ["Si", 0.1662, 0.167, 0.5477], ["Si", 0.3343, 0.501, 0.5477], ["Si", 0.5003, 0.8335, 0.548], ["Si", 0.4997, 0.3329, 0.5476], ["Si", 0.6673, 0.6672, 0.5476], ["Si", 0.8338, 0.0007, 0.548], ["Si", 0.6666, 0.1668, 0.5477], ["Si", 0.8335, 0.4998, 0.548], ["Si", 0.9998, 0.8335, 0.548], ["Si", 0.9996, 0.3334, 0.5479], ["C", 0.1667, 0.5, 0.534], ["C", 0.3333, 0.8333, 0.534], ["C", 0.1667, 1.0, 0.534], ["C", 0.3333, 0.3333, 0.534], ["C", 0.5, 0.6667, 0.534], ["C", 0.5, 0.1667, 0.534], ["C", 0.6667, 0.5, 0.534], ["C", 0.8333, 0.8333, 0.534], ["C", 0.6667, 1.0, 0.534], ["C", 0.8333, 0.3333, 0.534], ["C", 0.0, 0.6667, 0.534], ["C", 0.0, 0.1667, 0.534], ["Si", 0.1667, 0.5, 0.4923], ["Si", 0.3333, 0.8333, 0.4923], ["Si", 0.1667, 1.0, 0.4923], ["Si", 0.3333, 0.3333, 0.4923], ["Si", 0.5, 0.6667, 0.4923], ["Si", 0.5, 0.1667, 0.4923], ["Si", 0.6667, 0.5, 0.4923], ["Si", 0.8333, 0.8333, 0.4923], ["Si", 0.6667, 1.0, 0.4923], ["Si", 0.8333, 0.3333, 0.4923], ["Si", 0.0, 0.6667, 0.4923], ["Si", 0.0, 0.1667, 0.4923], ["C", 0.1667, 0.6667, 0.4784], ["C", 0.3333, 0.0, 0.4784], ["C", 0.1667, 0.1667, 0.4784], ["C", 0.3333, 0.5, 0.4784], ["C", 0.5, 0.8333, 0.4784], ["C", 0.5, 0.3333, 0.4784], ["C", 0.6667, 0.6667, 0.4784], ["C", 0.8333, 0.0, 0.4784], ["C", 0.6667, 0.1667, 0.4784], ["C", 0.8333, 0.5, 0.4784], ["C", 0.0, 0.8333, 0.4784], ["C", 0.0, 0.3333, 0.4784], ["Si", 0.1667, 0.6667, 0.4369], ["Si", 0.3333, 0.0, 0.4369], ["Si", 0.1667, 0.1667, 0.4369], ["Si", 0.3333, 0.5, 0.4369], ["Si", 0.5, 0.8333, 0.4369], ["Si", 0.5, 0.3333, 0.4369], ["Si", 0.6667, 0.6667, 0.4369], ["Si", 0.8333, 0.0, 0.4369], ["Si", 0.6667, 0.1667, 0.4369], ["Si", 0.8333, 0.5, 0.4369], ["Si", 0.0, 0.8333, 0.4369], ["Si", 0.0, 0.3333, 0.4369], ["C", 1.0, 0.5, 0.4232], ["C", 0.1667, 0.8333, 0.4232], ["C", 0.0, 0.0, 0.4232], ["C", 0.1667, 0.3333, 0.4232], ["C", 0.3333, 0.6667, 0.4232], ["C", 0.3333, 0.1667, 0.4232], ["C", 0.5, 0.5, 0.4232], ["C", 0.6667, 0.8333, 0.4232], ["C", 0.5, 1.0, 0.4232], ["C", 0.6667, 0.3333, 0.4232], ["C", 0.8333, 0.6667, 0.4232], ["C", 0.8333, 0.1667, 0.4232], ["Si", 1.0, 0.5, 0.3815], ["Si", 0.1667, 0.8333, 0.3815], ["Si", 0.0, 0.0, 0.3815], ["Si", 0.1667, 0.3333, 0.3815], ["Si", 0.3333, 0.6667, 0.3815], ["Si", 0.3333, 0.1667, 0.3815], ["Si", 0.5, 0.5, 0.3815], ["Si", 0.6667, 0.8333, 0.3815], ["Si", 0.5, 1.0, 0.3815], ["Si", 0.6667, 0.3333, 0.3815], ["Si", 0.8333, 0.6667, 0.3815], ["Si", 0.8333, 0.1667, 0.3815], ["C", 0.1667, 0.6667, 0.3676], ["C", 0.3333, 0.0, 0.3676], ["C", 0.1667, 0.1667, 0.3676], ["C", 0.3333, 0.5, 0.3676], ["C", 0.5, 0.8333, 0.3676], ["C", 0.5, 0.3333, 0.3676], ["C", 0.6667, 0.6667, 0.3676], ["C", 0.8333, 0.0, 0.3676], ["C", 0.6667, 0.1667, 0.3676], ["C", 0.8333, 0.5, 0.3676], ["C", 0.0, 0.8333, 0.3676], ["C", 0.0, 0.3333, 0.3676], ["H", 0.1667, 0.6667, 0.344], ["H", 0.3333, 0.0, 0.344], ["H", 0.1667, 0.1667, 0.344], ["H", 0.3333, 0.5, 0.344], ["H", 0.5, 0.8333, 0.344], ["H", 0.5, 0.3333, 0.344], ["H", 0.6667, 0.6667, 0.344], ["H", 0.8333, 0.0, 0.344], ["H", 0.6667, 0.1667, 0.344], ["H", 0.8333, 0.5, 0.344], ["H", 0.0, 0.8333, 0.344], ["H", 0.0, 0.3333, 0.344], ["Si", 0.9975, 0.5042, 0.9999], ["Si", 0.166, 0.8396, 0.998], ["Si", 0.996, 0.0056, 0.0004], ["Si", 0.1629, 0.3378, 0.9984], ["Si", 0.3322, 0.6745, 0.9993], ["Si", 0.3257, 0.1674, 0.9995], ["Si", 0.4997, 0.5045, 0.9991], ["Si", 0.6635, 0.8373, 0.999], ["Si", 0.4996, 0.0033, 0.0022], ["Si", 0.6636, 0.3407, 0.9997], ["Si", 0.8353, 0.6726, 0.001], ["Si", 0.8329, 0.1744, 0.0004], ["C", 0.1651, 0.6725, 0.0129], ["C", 0.3313, 0.0034, 0.0137], ["C", 0.1627, 0.1713, 0.0138], ["C", 0.3328, 0.5051, 0.0121], ["C", 0.499, 0.8362, 0.0146], ["C", 0.4947, 0.3358, 0.0129], ["C", 0.6661, 0.6706, 0.0134], ["C", 0.8295, 0.0038, 0.0132], ["C", 0.6656, 0.1734, 0.014], ["C", 0.8312, 0.5041, 0.0142], ["C", 0.0006, 0.8395, 0.0134], ["C", 0.9994, 0.3383, 0.0143], ["Si", 0.1666, 0.668, 0.0549], ["Si", 0.3324, 0.0002, 0.0553], ["Si", 0.1659, 0.1677, 0.0552], ["Si", 0.3332, 0.5007, 0.0546], ["Si", 0.4998, 0.8333, 0.0557], ["Si", 0.4988, 0.3336, 0.055], ["Si", 0.6663, 0.6672, 0.0552], ["Si", 0.8326, 0.0006, 0.0551], ["Si", 0.6669, 0.1684, 0.0555], ["Si", 0.833, 0.5004, 0.0555], ["Si", 0.0006, 0.8344, 0.0552], ["Si", 0.0002, 0.3342, 0.0553], ["C", 0.1667, 0.5, 0.0692], ["C", 0.3333, 0.8333, 0.0692], ["C", 0.1667, 1.0, 0.0692], ["C", 0.3333, 0.3333, 0.0692], ["C", 0.5, 0.6667, 0.0692], ["C", 0.5, 0.1667, 0.0692], ["C", 0.6667, 0.5, 0.0692], ["C", 0.8333, 0.8333, 0.0692], ["C", 0.6667, 1.0, 0.0692], ["C", 0.8333, 0.3333, 0.0692], ["C", 0.0, 0.6667, 0.0692], ["C", 0.0, 0.1667, 0.0692], ["Si", 0.1667, 0.5, 0.1108], ["Si", 0.3333, 0.8333, 0.1108], ["Si", 0.1667, 1.0, 0.1108], ["Si", 0.3333, 0.3333, 0.1108], ["Si", 0.5, 0.6667, 0.1108], ["Si", 0.5, 0.1667, 0.1108], ["Si", 0.6667, 0.5, 0.1108], ["Si", 0.8333, 0.8333, 0.1108], ["Si", 0.6667, 1.0, 0.1108], ["Si", 0.8333, 0.3333, 0.1108], ["Si", 0.0, 0.6667, 0.1108], ["Si", 0.0, 0.1667, 0.1108], ["C", 0.1667, 0.6667, 0.1247], ["C", 0.3333, 0.0, 0.1247], ["C", 0.1667, 0.1667, 0.1247], ["C", 0.3333, 0.5, 0.1247], ["C", 0.5, 0.8333, 0.1247], ["C", 0.5, 0.3333, 0.1247], ["C", 0.6667, 0.6667, 0.1247], ["C", 0.8333, 0.0, 0.1247], ["C", 0.6667, 0.1667, 0.1247], ["C", 0.8333, 0.5, 0.1247], ["C", 0.0, 0.8333, 0.1247], ["C", 0.0, 0.3333, 0.1247], ["Si", 0.1667, 0.6667, 0.1663], ["Si", 0.3333, 0.0, 0.1663], ["Si", 0.1667, 0.1667, 0.1663], ["Si", 0.3333, 0.5, 0.1663], ["Si", 0.5, 0.8333, 0.1663], ["Si", 0.5, 0.3333, 0.1663], ["Si", 0.6667, 0.6667, 0.1663], ["Si", 0.8333, 0.0, 0.1663], ["Si", 0.6667, 0.1667, 0.1663], ["Si", 0.8333, 0.5, 0.1663], ["Si", 0.0, 0.8333, 0.1663], ["Si", 0.0, 0.3333, 0.1663], ["C", 1.0, 0.5, 0.18], ["C", 0.1667, 0.8333, 0.18], ["C", 0.0, 0.0, 0.18], ["C", 0.1667, 0.3333, 0.18], ["C", 0.3333, 0.6667, 0.18], ["C", 0.3333, 0.1667, 0.18], ["C", 0.5, 0.5, 0.18], ["C", 0.6667, 0.8333, 0.18], ["C", 0.5, 1.0, 0.18], ["C", 0.6667, 0.3333, 0.18], ["C", 0.8333, 0.6667, 0.18], ["C", 0.8333, 0.1667, 0.18], ["Si", 1.0, 0.5, 0.2217], ["Si", 0.1667, 0.8333, 0.2217], ["Si", 0.0, 0.0, 0.2217], ["Si", 0.1667, 0.3333, 0.2217], ["Si", 0.3333, 0.6667, 0.2217], ["Si", 0.3333, 0.1667, 0.2217], ["Si", 0.5, 0.5, 0.2217], ["Si", 0.6667, 0.8333, 0.2217], ["Si", 0.5, 1.0, 0.2217], ["Si", 0.6667, 0.3333, 0.2217], ["Si", 0.8333, 0.6667, 0.2217], ["Si", 0.8333, 0.1667, 0.2217], ["C", 0.1667, 0.6667, 0.2355], ["C", 0.3333, 0.0, 0.2355], ["C", 0.1667, 0.1667, 0.2355], ["C", 0.3333, 0.5, 0.2355], ["C", 0.5, 0.8333, 0.2355], ["C", 0.5, 0.3333, 0.2355], ["C", 0.6667, 0.6667, 0.2355], ["C", 0.8333, 0.0, 0.2355], ["C", 0.6667, 0.1667, 0.2355], ["C", 0.8333, 0.5, 0.2355], ["C", 0.0, 0.8333, 0.2355], ["C", 0.0, 0.3333, 0.2355], ["H", 0.1667, 0.6667, 0.2591], ["H", 0.3333, 0.0, 0.2591], ["H", 0.1667, 0.1667, 0.2591], ["H", 0.3333, 0.5, 0.2591], ["H", 0.5, 0.8333, 0.2591], ["H", 0.5, 0.3333, 0.2591], ["H", 0.6667, 0.6667, 0.2591], ["H", 0.8333, 0.0, 0.2591], ["H", 0.6667, 0.1667, 0.2591], ["H", 0.8333, 0.5, 0.2591], ["H", 0.0, 0.8333, 0.2591], ["H", 0.0, 0.3333, 0.2591], ["O", 0.9085, 0.6209, 0.7288], ["Ta", 0.223, 0.6635, 0.8842], ["O", 0.8183, 0.1666, 0.6393], ["Ta", 0.1713, 0.4965, 0.6661], ["O", 0.0401, 0.4649, 0.7412], ["Sc", 0.6685, 0.1509, 0.6658], ["O", 0.1078, 0.5162, 0.9077], ["O", 0.2132, 0.3173, 0.7412], ["N", 0.6592, 0.3547, 0.9614], ["O", 0.5945, 0.1921, 0.8648], ["O", 0.1765, 0.6637, 0.6857], ["O", 0.1756, 0.3636, 0.6378], ["Ta", 0.8583, 0.4197, 0.726], ["O", 0.0119, 0.6196, 0.7965], ["O", 0.3124, 0.1529, 0.6381], ["O", 0.2554, 0.557, 0.8539], ["Ta", 0.7676, 0.1888, 0.8713], ["Ta", 0.654, 0.4854, 0.6664], ["O", 0.6548, 0.664, 0.9129], ["O", 0.3215, 0.948, 0.792], ["O", 0.3438, 0.6946, 0.9632], ["O", 0.8764, 0.7555, 0.8563], ["N", 0.1731, 0.8596, 0.9594], ["O", 0.6687, 0.1194, 0.8164], ["O", 0.8161, 0.4698, 0.6838], ["O", 0.4979, 0.0047, 0.6385], ["O", 0.4291, 0.8495, 0.84], ["O", 0.9217, 0.3466, 0.8556], ["Sc", 0.7805, 0.84, 0.8841], ["O", 0.1509, 0.3397, 0.9627], ["O", 0.5288, 0.5006, 0.6381], ["N", 0.5277, 0.5132, 0.7422], ["O", 0.4796, 0.5442, 0.7983], ["O", 0.4797, 0.0797, 0.9148], ["Sc", 0.8285, 0.8657, 0.6678], ["O", 0.8326, 0.657, 0.6399], ["O", 0.7251, 0.5097, 0.8266], ["O", 0.5172, 0.5173, 0.9618], ["O", 0.8307, 0.1865, 0.9644], ["O", 0.5049, 0.3514, 0.6914], ["Sc", 0.0213, 0.1992, 0.7145], ["Ta", 0.3721, 0.3896, 0.7143], ["O", 0.6825, 0.8358, 0.6387], ["O", 0.3516, 0.682, 0.745], ["N", 0.8926, 0.1709, 0.7525], ["O", 0.0243, 0.5171, 0.6397], ["Ta", 0.6896, 0.0075, 0.7247], ["O", 0.4387, 0.2377, 0.8009], ["Ta", 0.7777, 0.2151, 0.7791], ["Ta", 0.2556, 0.0792, 0.811], ["Ta", 0.0933, 0.8581, 0.8683], ["O", 0.5073, 0.003, 0.9661], ["O", 0.839, 0.6709, 0.9642], ["Ta", 0.4947, 0.664, 0.763], ["O", 0.0573, 0.8888, 0.8168], ["O", 0.7741, 0.0143, 0.871], ["O", 0.2964, 0.1518, 0.964], ["Sc", 0.0662, 0.5022, 0.8286], ["O", 0.2194, 0.8465, 0.8989], ["N", 0.74, 0.3587, 0.7612], ["N", 0.5606, 0.9464, 0.6939], ["O", 0.535, 0.8027, 0.7953], ["Sc", 0.1014, 0.3048, 0.7794], ["O", 0.9915, 0.5014, 0.9644], ["O", 0.2011, 0.1859, 0.6945], ["O", 0.8514, 0.0071, 0.7012], ["O", 0.013, 0.8616, 0.6846], ["Sc", 0.7568, 0.676, 0.7339], ["O", 0.008, 0.0022, 0.6398], ["Sc", 0.3696, 0.8508, 0.67], ["O", 0.3312, 0.6712, 0.6397], ["O", 0.1538, 0.1728, 0.8002], ["Sc", 0.0049, 0.3618, 0.9402], ["Sc", 0.4517, 0.6618, 0.8329], ["O", 0.7571, 0.4925, 0.9045], ["Ta", 0.4136, 0.1631, 0.8842], ["N", 0.2694, 0.0474, 0.8525], ["Sc", 0.6543, 0.1775, 0.9427], ["Ta", 0.8993, 0.6912, 0.8134], ["Ta", 0.1875, 0.0339, 0.6696], ["Sc", 0.16, 0.6336, 0.7647], ["O", 0.5986, 0.0304, 0.7624], ["O", 0.4038, 0.7497, 0.907], ["O", 0.655, 0.3279, 0.6395], ["Ta", 0.1387, 0.9992, 0.9402], ["O", 0.2093, 0.5276, 0.7933], ["O", 0.7477, 0.2151, 0.7082], ["O", 0.2539, 0.1272, 0.9088], ["O", 0.9959, 0.897, 0.9027], ["O", 0.6626, 0.8113, 0.7421], ["O", 0.4748, 0.3569, 0.8782], ["Sc", 0.5022, 0.6809, 0.9387], ["Ta", 0.4939, 0.9527, 0.8057], ["O", 0.8115, 0.2398, 0.9107], ["O", 0.1661, 0.8381, 0.64], ["Sc", 0.6624, 0.5325, 0.8696], ["O", 0.0294, 0.3528, 0.6892], ["N", 0.0853, 0.6841, 0.8547], ["Ta", 0.6976, 0.5284, 0.9402], ["O", 0.7902, 0.6838, 0.7805], ["O", 0.9973, 0.0069, 0.9636], ["O", 0.336, 0.5057, 0.6903], ["O", 0.6517, 0.8297, 0.9632], ["Sc", 0.5903, 0.437, 0.79], ["O", 0.6084, 0.6866, 0.8576], ["Sc", 0.0031, 0.6748, 0.6703], ["O", 0.3152, 0.9921, 0.6872], ["O", 0.7096, 0.6593, 0.6895], ["O", 0.9467, 0.3207, 0.8021], ["Sc", 0.3537, 0.8727, 0.9369]]}, "structure_after_r2scan": {"lattice_angstrom": [[9.228, 5.328, 0.0], [-9.228, 5.328, 0.0], [0.0, 0.0, 45.436]], "sites_fractional": [["Si", 0.004, 0.4987, 0.6036], ["Si", 0.1677, 0.8318, 0.6037], ["Si", 0.0012, 0.999, 0.6036], ["Si", 0.1681, 0.3334, 0.6026], ["Si", 0.3362, 0.6656, 0.6035], ["Si", 0.3314, 0.1626, 0.6024], ["Si", 0.5047, 0.4979, 0.6025], ["Si", 0.6699, 0.8316, 0.6036], ["Si", 0.5005, 0.9983, 0.6027], ["Si", 0.6647, 0.3273, 0.602], ["Si", 0.8346, 0.6627, 0.6031], ["Si", 0.8328, 0.1643, 0.6039], ["C", 0.1688, 0.666, 0.5897], ["C", 0.3332, 0.9972, 0.5892], ["C", 0.1664, 0.166, 0.5895], ["C", 0.3371, 0.4996, 0.5898], ["C", 0.5019, 0.8316, 0.5899], ["C", 0.499, 0.3293, 0.589], ["C", 0.6695, 0.665, 0.5892], ["C", 0.8355, 0.9996, 0.5897], ["C", 0.6668, 0.1638, 0.5889], ["C", 0.8347, 0.4964, 0.59], ["C", 0.0006, 0.8312, 0.59], ["C", 0.0003, 0.3317, 0.5897], ["Si", 0.1671, 0.6668, 0.548], ["Si", 0.3331, 0.9992, 0.5477], ["Si", 0.1661, 0.1665, 0.5478], ["Si", 0.3343, 0.5002, 0.5479], ["Si", 0.5002, 0.8329, 0.5481], ["Si", 0.4995, 0.3323, 0.5475], ["Si", 0.6674, 0.6666, 0.5478], ["Si", 0.8339, 0.0001, 0.5481], ["Si", 0.6666, 0.166, 0.5476], ["Si", 0.8338, 0.4994, 0.5479], ["Si", 0.9998, 0.8328, 0.548], ["Si", 0.9996, 0.3329, 0.548], ["C", 0.1667, 0.5, 0.534], ["C", 0.3333, 0.8333, 0.534], ["C", 0.1667, 1.0, 0.534], ["C", 0.3333, 0.3333, 0.534], ["C", 0.5, 0.6667, 0.534], ["C", 0.5, 0.1667, 0.534], ["C", 0.6667, 0.5, 0.534], ["C", 0.8333, 0.8333, 0.534], ["C", 0.6667, 1.0, 0.534], ["C", 0.8333, 0.3333, 0.534], ["C", 0.0, 0.6667, 0.534], ["C", 0.0, 0.1667, 0.534], ["Si", 0.1667, 0.5, 0.4923], ["Si", 0.3333, 0.8333, 0.4923], ["Si", 0.1667, 1.0, 0.4923], ["Si", 0.3333, 0.3333, 0.4923], ["Si", 0.5, 0.6667, 0.4923], ["Si", 0.5, 0.1667, 0.4923], ["Si", 0.6667, 0.5, 0.4923], ["Si", 0.8333, 0.8333, 0.4923], ["Si", 0.6667, 1.0, 0.4923], ["Si", 0.8333, 0.3333, 0.4923], ["Si", 0.0, 0.6667, 0.4923], ["Si", 0.0, 0.1667, 0.4923], ["C", 0.1667, 0.6667, 0.4784], ["C", 0.3333, 0.0, 0.4784], ["C", 0.1667, 0.1667, 0.4784], ["C", 0.3333, 0.5, 0.4784], ["C", 0.5, 0.8333, 0.4784], ["C", 0.5, 0.3333, 0.4784], ["C", 0.6667, 0.6667, 0.4784], ["C", 0.8333, 0.0, 0.4784], ["C", 0.6667, 0.1667, 0.4784], ["C", 0.8333, 0.5, 0.4784], ["C", 0.0, 0.8333, 0.4784], ["C", 0.0, 0.3333, 0.4784], ["Si", 0.1667, 0.6667, 0.4369], ["Si", 0.3333, 0.0, 0.4369], ["Si", 0.1667, 0.1667, 0.4369], ["Si", 0.3333, 0.5, 0.4369], ["Si", 0.5, 0.8333, 0.4369], ["Si", 0.5, 0.3333, 0.4369], ["Si", 0.6667, 0.6667, 0.4369], ["Si", 0.8333, 0.0, 0.4369], ["Si", 0.6667, 0.1667, 0.4369], ["Si", 0.8333, 0.5, 0.4369], ["Si", 0.0, 0.8333, 0.4369], ["Si", 0.0, 0.3333, 0.4369], ["C", 1.0, 0.5, 0.4232], ["C", 0.1667, 0.8333, 0.4232], ["C", 0.0, 0.0, 0.4232], ["C", 0.1667, 0.3333, 0.4232], ["C", 0.3333, 0.6667, 0.4232], ["C", 0.3333, 0.1667, 0.4232], ["C", 0.5, 0.5, 0.4232], ["C", 0.6667, 0.8333, 0.4232], ["C", 0.5, 1.0, 0.4232], ["C", 0.6667, 0.3333, 0.4232], ["C", 0.8333, 0.6667, 0.4232], ["C", 0.8333, 0.1667, 0.4232], ["Si", 1.0, 0.5, 0.3815], ["Si", 0.1667, 0.8333, 0.3815], ["Si", 0.0, 0.0, 0.3815], ["Si", 0.1667, 0.3333, 0.3815], ["Si", 0.3333, 0.6667, 0.3815], ["Si", 0.3333, 0.1667, 0.3815], ["Si", 0.5, 0.5, 0.3815], ["Si", 0.6667, 0.8333, 0.3815], ["Si", 0.5, 1.0, 0.3815], ["Si", 0.6667, 0.3333, 0.3815], ["Si", 0.8333, 0.6667, 0.3815], ["Si", 0.8333, 0.1667, 0.3815], ["C", 0.1667, 0.6667, 0.3676], ["C", 0.3333, 0.0, 0.3676], ["C", 0.1667, 0.1667, 0.3676], ["C", 0.3333, 0.5, 0.3676], ["C", 0.5, 0.8333, 0.3676], ["C", 0.5, 0.3333, 0.3676], ["C", 0.6667, 0.6667, 0.3676], ["C", 0.8333, 0.0, 0.3676], ["C", 0.6667, 0.1667, 0.3676], ["C", 0.8333, 0.5, 0.3676], ["C", 0.0, 0.8333, 0.3676], ["C", 0.0, 0.3333, 0.3676], ["H", 0.1667, 0.6667, 0.344], ["H", 0.3333, 0.0, 0.344], ["H", 0.1667, 0.1667, 0.344], ["H", 0.3333, 0.5, 0.344], ["H", 0.5, 0.8333, 0.344], ["H", 0.5, 0.3333, 0.344], ["H", 0.6667, 0.6667, 0.344], ["H", 0.8333, 0.0, 0.344], ["H", 0.6667, 0.1667, 0.344], ["H", 0.8333, 0.5, 0.344], ["H", 0.0, 0.8333, 0.344], ["H", 0.0, 0.3333, 0.344], ["Si", 0.9977, 0.5004, 0.9999], ["Si", 0.1666, 0.8365, 0.9984], ["Si", 0.9967, 0.0022, 0.0003], ["Si", 0.1628, 0.3344, 0.9987], ["Si", 0.3331, 0.6716, 0.9996], ["Si", 0.3263, 0.1649, 0.9998], ["Si", 0.5001, 0.5013, 0.9996], ["Si", 0.6638, 0.8346, 0.9995], ["Si", 0.4998, 0.0006, 0.0021], ["Si", 0.6638, 0.3367, 0.0], ["Si", 0.8345, 0.6681, 0.0011], ["Si", 0.8328, 0.171, 0.0006], ["C", 0.1653, 0.6693, 0.0128], ["C", 0.3319, 0.0012, 0.0138], ["C", 0.1631, 0.1683, 0.0138], ["C", 0.333, 0.5023, 0.0121], ["C", 0.4992, 0.8341, 0.0148], ["C", 0.4949, 0.3329, 0.0131], ["C", 0.6665, 0.668, 0.0135], ["C", 0.8308, 0.0014, 0.0132], ["C", 0.6655, 0.17, 0.0141], ["C", 0.8319, 0.5012, 0.0142], ["C", 0.0001, 0.836, 0.0132], ["C", 0.9995, 0.3354, 0.0144], ["Si", 0.1665, 0.6674, 0.0549], ["Si", 0.3325, 0.9998, 0.0553], ["Si", 0.1658, 0.1671, 0.0552], ["Si", 0.3332, 0.5003, 0.0547], ["Si", 0.4998, 0.833, 0.0557], ["Si", 0.4988, 0.333, 0.0551], ["Si", 0.6664, 0.6668, 0.0552], ["Si", 0.8329, 0.0001, 0.0551], ["Si", 0.6667, 0.1677, 0.0556], ["Si", 0.833, 0.4998, 0.0555], ["Si", 0.0004, 0.8337, 0.0552], ["Si", 0.0001, 0.3336, 0.0554], ["C", 0.1667, 0.5, 0.0692], ["C", 0.3333, 0.8333, 0.0692], ["C", 0.1667, 1.0, 0.0692], ["C", 0.3333, 0.3333, 0.0692], ["C", 0.5, 0.6667, 0.0692], ["C", 0.5, 0.1667, 0.0692], ["C", 0.6667, 0.5, 0.0692], ["C", 0.8333, 0.8333, 0.0692], ["C", 0.6667, 1.0, 0.0692], ["C", 0.8333, 0.3333, 0.0692], ["C", 0.0, 0.6667, 0.0692], ["C", 0.0, 0.1667, 0.0692], ["Si", 0.1667, 0.5, 0.1108], ["Si", 0.3333, 0.8333, 0.1108], ["Si", 0.1667, 1.0, 0.1108], ["Si", 0.3333, 0.3333, 0.1108], ["Si", 0.5, 0.6667, 0.1108], ["Si", 0.5, 0.1667, 0.1108], ["Si", 0.6667, 0.5, 0.1108], ["Si", 0.8333, 0.8333, 0.1108], ["Si", 0.6667, 1.0, 0.1108], ["Si", 0.8333, 0.3333, 0.1108], ["Si", 0.0, 0.6667, 0.1108], ["Si", 0.0, 0.1667, 0.1108], ["C", 0.1667, 0.6667, 0.1247], ["C", 0.3333, 0.0, 0.1247], ["C", 0.1667, 0.1667, 0.1247], ["C", 0.3333, 0.5, 0.1247], ["C", 0.5, 0.8333, 0.1247], ["C", 0.5, 0.3333, 0.1247], ["C", 0.6667, 0.6667, 0.1247], ["C", 0.8333, 0.0, 0.1247], ["C", 0.6667, 0.1667, 0.1247], ["C", 0.8333, 0.5, 0.1247], ["C", 0.0, 0.8333, 0.1247], ["C", 0.0, 0.3333, 0.1247], ["Si", 0.1667, 0.6667, 0.1663], ["Si", 0.3333, 0.0, 0.1663], ["Si", 0.1667, 0.1667, 0.1663], ["Si", 0.3333, 0.5, 0.1663], ["Si", 0.5, 0.8333, 0.1663], ["Si", 0.5, 0.3333, 0.1663], ["Si", 0.6667, 0.6667, 0.1663], ["Si", 0.8333, 0.0, 0.1663], ["Si", 0.6667, 0.1667, 0.1663], ["Si", 0.8333, 0.5, 0.1663], ["Si", 0.0, 0.8333, 0.1663], ["Si", 0.0, 0.3333, 0.1663], ["C", 1.0, 0.5, 0.18], ["C", 0.1667, 0.8333, 0.18], ["C", 0.0, 0.0, 0.18], ["C", 0.1667, 0.3333, 0.18], ["C", 0.3333, 0.6667, 0.18], ["C", 0.3333, 0.1667, 0.18], ["C", 0.5, 0.5, 0.18], ["C", 0.6667, 0.8333, 0.18], ["C", 0.5, 1.0, 0.18], ["C", 0.6667, 0.3333, 0.18], ["C", 0.8333, 0.6667, 0.18], ["C", 0.8333, 0.1667, 0.18], ["Si", 1.0, 0.5, 0.2217], ["Si", 0.1667, 0.8333, 0.2217], ["Si", 0.0, 0.0, 0.2217], ["Si", 0.1667, 0.3333, 0.2217], ["Si", 0.3333, 0.6667, 0.2217], ["Si", 0.3333, 0.1667, 0.2217], ["Si", 0.5, 0.5, 0.2217], ["Si", 0.6667, 0.8333, 0.2217], ["Si", 0.5, 1.0, 0.2217], ["Si", 0.6667, 0.3333, 0.2217], ["Si", 0.8333, 0.6667, 0.2217], ["Si", 0.8333, 0.1667, 0.2217], ["C", 0.1667, 0.6667, 0.2355], ["C", 0.3333, 0.0, 0.2355], ["C", 0.1667, 0.1667, 0.2355], ["C", 0.3333, 0.5, 0.2355], ["C", 0.5, 0.8333, 0.2355], ["C", 0.5, 0.3333, 0.2355], ["C", 0.6667, 0.6667, 0.2355], ["C", 0.8333, 0.0, 0.2355], ["C", 0.6667, 0.1667, 0.2355], ["C", 0.8333, 0.5, 0.2355], ["C", 0.0, 0.8333, 0.2355], ["C", 0.0, 0.3333, 0.2355], ["H", 0.1667, 0.6667, 0.2591], ["H", 0.3333, 0.0, 0.2591], ["H", 0.1667, 0.1667, 0.2591], ["H", 0.3333, 0.5, 0.2591], ["H", 0.5, 0.8333, 0.2591], ["H", 0.5, 0.3333, 0.2591], ["H", 0.6667, 0.6667, 0.2591], ["H", 0.8333, 0.0, 0.2591], ["H", 0.6667, 0.1667, 0.2591], ["H", 0.8333, 0.5, 0.2591], ["H", 0.0, 0.8333, 0.2591], ["H", 0.0, 0.3333, 0.2591], ["O", 0.9225, 0.6038, 0.7257], ["Ta", 0.233, 0.6493, 0.8839], ["O", 0.8211, 0.1638, 0.6396], ["Ta", 0.1721, 0.4893, 0.6663], ["O", 0.0554, 0.4572, 0.7444], ["Sc", 0.6714, 0.1485, 0.6654], ["O", 0.1199, 0.5064, 0.9085], ["O", 0.2171, 0.3004, 0.7405], ["N", 0.6595, 0.348, 0.9619], ["O", 0.6024, 0.179, 0.8644], ["O", 0.1794, 0.6574, 0.6858], ["O", 0.17, 0.3525, 0.6386], ["Ta", 0.8781, 0.4033, 0.725], ["O", 0.0196, 0.594, 0.797], ["O", 0.3143, 0.1464, 0.6382], ["O", 0.2622, 0.5347, 0.855], ["Ta", 0.7702, 0.1652, 0.8712], ["Ta", 0.6536, 0.471, 0.6655], ["O", 0.6587, 0.6596, 0.914], ["O", 0.3252, 0.9129, 0.7911], ["O", 0.3461, 0.6908, 0.9635], ["O", 0.8769, 0.7248, 0.8549], ["N", 0.176, 0.8571, 0.9596], ["O", 0.6778, 0.0934, 0.8164], ["O", 0.8094, 0.4444, 0.6838], ["O", 0.5008, 0.0008, 0.6389], ["O", 0.434, 0.8231, 0.8396], ["O", 0.9321, 0.3175, 0.8562], ["Sc", 0.7801, 0.8129, 0.8829], ["O", 0.15, 0.3327, 0.9631], ["O", 0.529, 0.4935, 0.6383], ["N", 0.5367, 0.4914, 0.7408], ["O", 0.4929, 0.5195, 0.7972], ["O", 0.482, 0.067, 0.914], ["Sc", 0.8284, 0.8502, 0.6668], ["O", 0.8346, 0.6505, 0.6401], ["O", 0.7328, 0.4796, 0.8244], ["O", 0.5183, 0.5117, 0.9622], ["O", 0.8295, 0.1824, 0.9648], ["O", 0.5038, 0.3345, 0.6898], ["Sc", 0.0258, 0.1859, 0.713], ["Ta", 0.3731, 0.3734, 0.713], ["O", 0.6816, 0.8292, 0.6389], ["O", 0.3654, 0.6593, 0.7463], ["N", 0.9048, 0.1574, 0.7519], ["O", 0.024, 0.5098, 0.6402], ["Ta", 0.6925, 0.9887, 0.7231], ["O", 0.4499, 0.2066, 0.8], ["Ta", 0.7877, 0.1943, 0.7786], ["Ta", 0.2621, 0.0504, 0.809], ["Ta", 0.0947, 0.8358, 0.867], ["O", 0.5058, 0.0, 0.966], ["O", 0.8369, 0.6617, 0.9642], ["Ta", 0.5127, 0.6442, 0.7625], ["O", 0.063, 0.8633, 0.8168], ["O", 0.7705, 0.9882, 0.8721], ["O", 0.2973, 0.1474, 0.964], ["Sc", 0.0729, 0.4772, 0.8298], ["O", 0.2227, 0.8301, 0.8978], ["N", 0.7551, 0.3415, 0.7597], ["N", 0.5591, 0.9254, 0.6937], ["O", 0.5487, 0.7799, 0.7957], ["Sc", 0.1127, 0.2886, 0.7791], ["O", 0.9923, 0.4939, 0.9644], ["O", 0.2021, 0.1735, 0.6935], ["O", 0.8563, 0.9932, 0.7003], ["O", 0.0152, 0.8501, 0.6852], ["Sc", 0.7708, 0.6592, 0.7326], ["O", 0.0077, 0.9933, 0.64], ["Sc", 0.3714, 0.8426, 0.6694], ["O", 0.3297, 0.6616, 0.64], ["O", 0.1648, 0.1475, 0.7977], ["Sc", 0.0049, 0.3531, 0.9402], ["Sc", 0.4519, 0.6293, 0.8317], ["O", 0.7522, 0.4766, 0.9047], ["Ta", 0.4155, 0.1452, 0.8826], ["N", 0.2751, 0.0251, 0.851], ["Sc", 0.6555, 0.1716, 0.9422], ["Ta", 0.9044, 0.664, 0.8125], ["Ta", 0.1895, 0.0198, 0.6686], ["Sc", 0.1809, 0.6232, 0.7674], ["O", 0.6097, 0.01, 0.7621], ["O", 0.4118, 0.7437, 0.9072], ["O", 0.6563, 0.3199, 0.6385], ["Ta", 0.1443, 0.9966, 0.9402], ["O", 0.2234, 0.5089, 0.7959], ["O", 0.7523, 0.1921, 0.7079], ["O", 0.2591, 0.1149, 0.9076], ["O", 0.9993, 0.8811, 0.9002], ["O", 0.6779, 0.7944, 0.7417], ["O", 0.4735, 0.337, 0.8754], ["Sc", 0.5068, 0.6769, 0.9392], ["Ta", 0.5033, 0.9266, 0.8054], ["O", 0.8117, 0.2226, 0.9103], ["O", 0.1679, 0.8344, 0.6404], ["Sc", 0.6675, 0.5025, 0.8668], ["O", 0.0278, 0.3558, 0.6921], ["N", 0.0885, 0.6591, 0.8551], ["Ta", 0.696, 0.5196, 0.9403], ["O", 0.7999, 0.6605, 0.779], ["O", 0.9999, 0.0007, 0.9633], ["O", 0.3344, 0.4913, 0.69], ["O", 0.6522, 0.8264, 0.9638], ["Sc", 0.5972, 0.4066, 0.7873], ["O", 0.6089, 0.654, 0.8566], ["Sc", 0.9993, 0.661, 0.6719], ["O", 0.3192, 0.9848, 0.6875], ["O", 0.7151, 0.6439, 0.6894], ["O", 0.9553, 0.2974, 0.8022], ["Sc", 0.3549, 0.863, 0.9367]]}, "definitions": "The barrier for holes is the channel's valence edge less the insulator's, and that for electrons is the insulator's conduction edge less the channel's. By our own rule, the glass's valence edge passes over one filled level for every 20 anions, which in oxides usually puts it 0.2 to 0.7 eV under the highest, and with nitrogen can put it further. Its conduction edge passes over up to as many empty levels that are spread over fewer than ten atoms.", "run_times": ["r²SCAN and HSE06 on the channel's crystal (8 atoms): 8 s on 16 vCPUs (Intel Xeon).", "melt, quench and vibrations of the glass with PET-MAD, 6 runs (99 atoms): 1,818 to 2,136 s each on 4 vCPUs (AMD EPYC).", "r²SCAN relaxation of the glass in the DFT code, 6 runs (99 atoms): 211 to 496 s each on 16 vCPUs (Intel Xeon).", "levels of the glass in the DFT code, once with HSE06 and twice with dielectric-dependent PBE0, 6 runs (99 atoms): 332 to 553 s each on 16 vCPUs (Intel Xeon).", "melt and quench of the insulator on the channel with PET-MAD, 10 runs (278 atoms): 973 to 2,416 s each on 16 vCPUs (AMD EPYC, Intel Xeon).", "r²SCAN relaxation of the stack in the DFT code, 10 runs (374 atoms): 226 to 627 s each on 16 vCPUs (Intel Xeon)."]}